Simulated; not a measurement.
{"formula": "ZrCo6Ga6", "space_group": "Immm", "property": "altermagnetism and spin splitting", "method": {"name": "r²SCAN", "program": "dft", "known_error": "Its classing of a given order agreed with a second analysis for all 137 antiferromagnets in our tests, so it is as sure as the calculated order and structure."}, "notes": ["The remaining notes are on the crystal's structure and ground state.", "r²SCAN can give a metal moments that are too large, or that the real one lacks, and can choose the wrong order."], "values": {"is_altermagnet": false, "largest_spin_moment_within_a_sphere_μB": 1.71, "best_other_order_less_best_altermagnet_meV_per_magnetic_atom": -105}, "structure": {"cell": {"a": 4.936, "b": 8.322, "c": 8.453}, "sites": [["Zr", "2a", 0, 0, 0], ["Co", "4h", 0, 0.2614, 0.5], ["Co", "8k", 0.25, 0.25, 0.25], ["Ga", "4g", 0, 0.3401, 0], ["Ga", "4i", 0, 0, 0.3443], ["Ga", "4j", 0.5, 0, 0.1844]], "relaxed_in": "r²SCAN", "starting_structure": "a calculated one from the Alexandria database"}, "ground_state": {"method": "r²SCAN", "program": "dft", "energy_above_hull_meV_per_atom": 0, "magnetic_order": "antiferromagnetic"}, "notes_on_the_results": {"notes": ["In the calculated order, spins are parallel out to 2.47 Å, and opposed in all of the Co1–Co1 pairs at 3.97 Å and in all of the Co2–Co2 pairs at 4.16 Å. An element's sites are numbered as they come in the structure. The real crystal's pattern can be another.", "It isn't an altermagnet, since a translation takes one spin's atoms to the other's, which makes the two spins' bands the same at every k-point. Of the orders that were searched, the best altermagnet lies 105 meV per Co higher. That compares the best order of each sort on the structure and k-points of the search's rougher runs, and so leaves out what each gains by relaxing."]}}